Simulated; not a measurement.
{"formula": "Mg2MnSnO6", "space_group": "R3", "property": "infrared spectrum", "method": {"name": "r²SCAN+U (U = 1.7 eV on Mn), from the harmonic vibrations at Γ and the Born charges, with those charges from Berry phases, and with the electronic permittivity in HSE06", "program": "dft", "known_error": "In our tests of r²SCAN on 200 measured infrared and Raman lines of 41 crystals, half of the frequencies were within 1.6% and nine in ten within 7%, soft ones worst, but no intensity was compared with a measurement; none of those tests was on a magnet."}, "notes": ["In our tests HSE06's electronic permittivity was 5% below the measured one in MnO, and 7 to 25% below PBEsol+U's in four oxides.", "By symmetry, the optical modes are 9A + 9E, seen in both Raman and infrared spectra.", "Only a few kinds of bond are examined in naming a mode's motion, so it may also stretch others.", "The lines are at their harmonic, transverse frequencies. Stability away from Γ wasn't calculated. Intensities are areas, averaged over directions and for a mole of the formula as it's written. A relative one has the largest as 100. Brackets give the direction of the field that is absorbed. Only the main shares of the kinetic energy are given.", "The values leave out spin–orbit coupling.", "The remaining notes are on the crystal's structure and ground state.", "In our tests on oxides, the gap in r²SCAN with a U missed measured ones by 0.5 eV on average, and was about as often too wide as too narrow.", "r²SCAN+U can choose the wrong magnetic order, or give one to a crystal that really has none."], "caution": "Some of these results are doubtful; see the notes after them.", "values": {"infrared_active_lines": 18, "strongest_line_cm-1": 466, "its_intensity_km_per_mol": 2134, "total_intensity_km_per_mol": 8751, "highest_polar_longitudinal_frequency_cm-1": 750, "lines": [{"frequency_cm-1": 216, "symmetry": "A (∥ c)", "relative_intensity": 5, "raman_active": true, "kinetic_energy": "Sn 42%, Mg 31%, O 16%"}, {"frequency_cm-1": 251, "symmetry": "E (⊥ c)", "relative_intensity": 16, "raman_active": true, "kinetic_energy": "Sn 51%, O 21%"}, {"frequency_cm-1": 301, "symmetry": "E (⊥ c)", "relative_intensity": 4, "raman_active": true, "kinetic_energy": "O 89%"}, {"frequency_cm-1": 308, "symmetry": "A (∥ c)", "relative_intensity": 5, "raman_active": true, "kinetic_energy": "Mg 71%"}, {"frequency_cm-1": 309, "symmetry": "A (∥ c)", "relative_intensity": 51, "raman_active": true, "kinetic_energy": "O 45%, Mg 39%", "motion": "stretches Mg–O"}, {"frequency_cm-1": 319, "symmetry": "E (⊥ c)", "relative_intensity": 12, "raman_active": true, "kinetic_energy": "O 69%, Mg 26%", "motion": "stretches Mg–O"}, {"frequency_cm-1": 342, "symmetry": "E (⊥ c)", "relative_intensity": 4, "raman_active": true, "kinetic_energy": "Mg 69%, Mn 19%"}, {"frequency_cm-1": 405, "symmetry": "E (⊥ c)", "relative_intensity": 0, "raman_active": true, "kinetic_energy": "Mg 37%, Mn 30%, O 29%"}, {"frequency_cm-1": 414, "symmetry": "A (∥ c)", "relative_intensity": 0, "raman_active": true, "kinetic_energy": "O 54%, Mn 23%, Mg 20%"}, {"frequency_cm-1": 436, "symmetry": "A (∥ c)", "relative_intensity": 4, "raman_active": true, "kinetic_energy": "O 63%, Mn 22%"}, {"frequency_cm-1": 466, "symmetry": "E (⊥ c)", "relative_intensity": 100, "raman_active": true, "kinetic_energy": "O 73%, Mg 18%", "motion": "stretches Mg–O"}, {"frequency_cm-1": 467, "symmetry": "A (∥ c)", "relative_intensity": 19, "raman_active": true, "kinetic_energy": "O 87%", "motion": "stretches Mg–O"}, {"frequency_cm-1": 502, "symmetry": "E (⊥ c)", "relative_intensity": 89, "raman_active": true, "kinetic_energy": "O 86%", "motion": "stretches Mg–O and Mn–O"}, {"frequency_cm-1": 546, "symmetry": "A (∥ c)", "relative_intensity": 2, "raman_active": true, "kinetic_energy": "O 96%", "motion": "stretches Mg–O"}, {"frequency_cm-1": 547, "symmetry": "E (⊥ c)", "relative_intensity": 17, "raman_active": true, "kinetic_energy": "O 95%", "motion": "stretches Mn–O and Mg–O"}, {"frequency_cm-1": 565, "symmetry": "A (∥ c)", "relative_intensity": 55, "raman_active": true, "kinetic_energy": "O 93%", "motion": "stretches Mn–O"}, {"frequency_cm-1": 647, "symmetry": "E (⊥ c)", "relative_intensity": 25, "raman_active": true, "kinetic_energy": "O 96%"}, {"frequency_cm-1": 709, "symmetry": "A (∥ c)", "relative_intensity": 1, "raman_active": true, "kinetic_energy": "O 100%", "motion": "stretches Mn–O"}]}, "structure": {"cell": {"a": 5.111, "c": 13.644}, "sites": [["Mg", "3a", 0, 0, 0], ["Mg", "3a", 0, 0, 0.4959], ["Mn", "3a", 0, 0, 0.7028], ["Sn", "3a", 0, 0, 0.2087], ["O", "9b", 0.0383, 0.3402, 0.7721], ["O", "9b", 0.0465, 0.6753, 0.2769]], "relaxed_in": "r²SCAN+U (U = 1.7 eV on Mn)", "starting_structure": "a calculated one from the Alexandria database"}, "ground_state": {"method": "r²SCAN+U", "program": "dft", "energy_above_hull_meV_per_atom": 63, "magnetic_order": "ferromagnetic"}, "notes_on_the_results": {"notes": ["The second strongest line, at 502 cm⁻¹, is 89% as strong as the strongest, so a small error could make them change places.", "The Born charges, as means over directions and each element's atoms, are 2.06 for Mg, 4.08 for Mn, 4.90 for Sn and −2.18 for O. A line's dipole needn't follow from the mean Born charges, since their principal values run from 1.53 to 2.36 for Mg and from −3.59 to −1.35 for O."]}, "run_times": {"this_property": ["r²SCAN+U finite-difference Γ-point phonons with their ground state (10 atoms, 162 k-points, spin-polarised): 3.4 min on 16 vCPUs (Intel Xeon).", "r²SCAN+U single point with Berry-phase polarisation (10 atoms, 6×6×6 k-mesh, spin-polarised): 26 s on 4 vCPUs (Intel Xeon).", "r²SCAN+U single point with Berry-phase polarisation, 20 runs (10 atoms, 6×6×6 k-mesh, spin-polarised): 7 to 33 s each on 16 vCPUs, summing to 6.0 min.", "HSE06 single point (10 atoms, 50 k-points, spin-polarised): 11 s on 16 vCPUs (AMD EPYC).", "HSE06 DFPT permittivity and Born charges with their ground state (10 atoms, 50 k-points, further k-points of its own for the field's response, spin-polarised): 94 s on 16 vCPUs (Intel Xeon).", "Together these used 3.0 vCPU-hours."]}}